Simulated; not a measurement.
{"series": "added HCl, on a rearranged form of bare β-Si₃N₄(0001)", "what_changes": "the coverage", "about": "These values are gathered from the members' own records, and the series may have further members that aren't given here. A pair of members is compared in the methods that have both. The methods disagree on it if two put it in opposite orders, each by more than any stated margin, and it's otherwise too close to tell if one is within that margin. Signs are counted likewise. A percentage is null where the mean size is within the margin. Agreement between methods doesn't show that they're right.", "quantities": [{"quantity": "the mean energy of HCl(g) → HCl(surface, split or whole), in eV", "methods_and_checks": ["r²SCAN+rVV10, on the lowest structures that a search on learned potentials and DFT's relaxations found. A mean or a change counts from the starting surface. RPBE, rev-vdW-DF2 and HSE06 are single points on the r²SCAN+rVV10 structures and lattice, and of those only rev-vdW-DF2 has dispersion. The cell keeps the untreated lattice, so a modified layer can be strained. Energies have no zero-point, thermal or spin–orbit terms, and none is a barrier. These values haven't been checked against measurements. The starting surface is a rearranged form, which a search with nothing added found below the surface as it was first made."], "members": [{"member": "0.7 per nm², or 1/3 for each (1×1) cell of the unreconstructed face", "note": "The added atoms lie on the surface, and break none of its back bonds. Still whole: 0 of the 1 HCl.", "r²SCAN+rVV10": -3.75, "RPBE": -3.03, "rev-vdW-DF2": -3.48, "HSE06": -3.55}, {"member": "1.3 per nm², or 2/3 for each (1×1) cell of the unreconstructed face", "note": "The added atoms lie on the surface, and break none of its back bonds. Still whole: 0 of the 2 HCl.", "r²SCAN+rVV10": -3.77, "RPBE": -3.04, "rev-vdW-DF2": -3.49, "HSE06": -3.57}, {"member": "2.7 per nm², or 4/3 for each (1×1) cell of the unreconstructed face", "note": "Back bonds broken in the cell: 2. Added atoms that lie beneath a neighbour, other than H on N, O or a halogen: 0. Atoms other than H, N, O, S and halogens that lie over 1.2 Å from the starting places that they best match: 1 Si (up to 1.5 Å). Still whole: 0 of the 4 HCl. New bonds among the surface's own atoms: 1 Si–N.", "r²SCAN+rVV10": -3.56, "RPBE": -2.83, "rev-vdW-DF2": -3.26, "HSE06": -3.38}, {"member": "4.7 per nm², or 7/3 for each (1×1) cell of the unreconstructed face", "note": "Back bonds broken in the cell: 9. Added atoms that lie beneath a neighbour, other than H on N, O or a halogen: 0. Atoms other than H, N, O, S and halogens that lie over 1.2 Å from the starting places that they best match: 3 Si (up to 2.2 Å). Still whole: 0 of the 7 HCl. New bonds among the surface's own atoms: 3 Si–N. These changes count from the rearranged start. Of the back bonds of the surface as it was first made it breaks fewer (none), so some may only undo that rearrangement.", "r²SCAN+rVV10": -3.5, "RPBE": -2.61, "rev-vdW-DF2": -3.18, "HSE06": -3.2}, {"member": "6.0 per nm², or 3 for each (1×1) cell of the unreconstructed face", "note": "Back bonds broken in the cell: 9. Added atoms that lie beneath a neighbour, other than H on N, O or a halogen: 0. Atoms other than H, N, O, S and halogens that lie over 1.2 Å from the starting places that they best match: 3 Si (up to 2.2 Å). Still whole: 0 of the 9 HCl. New bonds among the surface's own atoms: 3 Si–N. These changes count from the rearranged start. Of the back bonds of the surface as it was first made it breaks fewer (none), so some may only undo that rearrangement.", "r²SCAN+rVV10": -3.56, "RPBE": -2.66, "rev-vdW-DF2": -3.25, "HSE06": -3.27}, {"member": "9.3 per nm², or 14/3 for each (1×1) cell of the unreconstructed face", "note": "Back bonds broken in the cell: 9. Added atoms that lie beneath a neighbour, other than H on N, O or a halogen: 0. Atoms other than H, N, O, S and halogens that lie over 1.2 Å from the starting places that they best match: 3 Si (up to 2.2 Å). Still whole: 5 of the 14 HCl. New bonds among the surface's own atoms: 3 Si–N. These changes count from the rearranged start. Of the back bonds of the surface as it was first made it breaks fewer (none), so some may only undo that rearrangement.", "r²SCAN+rVV10": -2.36, "RPBE": -1.71, "rev-vdW-DF2": -2.16, "HSE06": -2.13}], "agreement": {"margin": 0.03, "all methods": {"on_each_member's_sign": {"agree": 6, "disagree": 0}, "on_each_pair's_order": {"agree": 13, "disagree": 0, "too_close_to_tell": 2}}, "RPBE against r²SCAN+rVV10": {"on_each_member's_sign": {"agree": 6, "disagree": 0}, "on_each_pair's_order": {"agree": 13, "disagree": 0, "too_close_to_tell": 2}, "mean_difference": 0.77, "mean_absolute_difference_as_percent_of_the_mean_size": 22.5, "mean_absolute_difference_in_changes_between_members_as_percent_of_their_mean_size": 22.6}, "rev-vdW-DF2 against r²SCAN+rVV10": {"on_each_member's_sign": {"agree": 6, "disagree": 0}, "on_each_pair's_order": {"agree": 13, "disagree": 0, "too_close_to_tell": 2}, "mean_difference": 0.28, "mean_absolute_difference_as_percent_of_the_mean_size": 8.2, "mean_absolute_difference_in_changes_between_members_as_percent_of_their_mean_size": 9.5}, "HSE06 against r²SCAN+rVV10": {"on_each_member's_sign": {"agree": 6, "disagree": 0}, "on_each_pair's_order": {"agree": 13, "disagree": 0, "too_close_to_tell": 2}, "mean_difference": 0.233, "mean_absolute_difference_as_percent_of_the_mean_size": 6.8, "mean_absolute_difference_in_changes_between_members_as_percent_of_their_mean_size": 11.5}}}, {"quantity": "the rise of the vacuum level over the slab's inside, in eV", "methods_and_checks": [{"for": ["0.7 per nm², or 1/3 for each (1×1) cell of the unreconstructed face", "1.3 per nm², or 2/3 for each (1×1) cell of the unreconstructed face"], "about": "r²SCAN+rVV10, on the lowest structures that a search on learned potentials and DFT's relaxations found. A mean or a change counts from the starting surface. RPBE, rev-vdW-DF2 and HSE06 are single points on the r²SCAN+rVV10 structures and lattice, and of those only rev-vdW-DF2 has dispersion. The cell keeps the untreated lattice, so a modified layer can be strained. Energies have no zero-point, thermal or spin–orbit terms, and none is a barrier. These values haven't been checked against measurements. The starting surface is a rearranged form, which a search with nothing added found below the surface as it was first made."}, {"for": ["2.7 per nm², or 4/3 for each (1×1) cell of the unreconstructed face", "4.7 per nm², or 7/3 for each (1×1) cell of the unreconstructed face", "6.0 per nm², or 3 for each (1×1) cell of the unreconstructed face", "9.3 per nm², or 14/3 for each (1×1) cell of the unreconstructed face"], "about": "r²SCAN+rVV10, on the lowest structures that a search on learned potentials and DFT's relaxations found. A mean or a change counts from the starting surface. RPBE, rev-vdW-DF2 and HSE06 are single points on the r²SCAN+rVV10 structures and lattice, and of those only rev-vdW-DF2 has dispersion. The cell keeps the untreated lattice, so a modified layer can be strained. Energies have no zero-point, thermal or spin–orbit terms, and none is a barrier. These values haven't been checked against measurements. The starting surface is a rearranged form, which a search with nothing added found below the surface as it was first made. A rebuilt layer's shift of levels depends on the structure that its search ended in, which all the methods share. In 76 such layers a second search moved it by a mean 22% (0.24 eV) in r²SCAN+rVV10, and by up to 2 eV, with a change of sign. It moved 78 plain overlayers' shifts by a mean 4%, and seven of those by 0.05 to 0.5 eV."}], "members": [{"member": "0.7 per nm², or 1/3 for each (1×1) cell of the unreconstructed face", "r²SCAN+rVV10": -0.21, "RPBE": -0.2, "rev-vdW-DF2": -0.21, "HSE06": -0.21}, {"member": "1.3 per nm², or 2/3 for each (1×1) cell of the unreconstructed face", "r²SCAN+rVV10": -0.4, "RPBE": -0.38, "rev-vdW-DF2": -0.4, "HSE06": -0.39}, {"member": "2.7 per nm², or 4/3 for each (1×1) cell of the unreconstructed face", "r²SCAN+rVV10": -0.44, "RPBE": -0.41, "rev-vdW-DF2": -0.45, "HSE06": -0.42}, {"member": "4.7 per nm², or 7/3 for each (1×1) cell of the unreconstructed face", "r²SCAN+rVV10": -0.15, "RPBE": -0.12, "rev-vdW-DF2": -0.19, "HSE06": -0.14}, {"member": "6.0 per nm², or 3 for each (1×1) cell of the unreconstructed face", "r²SCAN+rVV10": -0.1, "RPBE": -0.07, "rev-vdW-DF2": -0.16, "HSE06": -0.08}, {"member": "9.3 per nm², or 14/3 for each (1×1) cell of the unreconstructed face", "r²SCAN+rVV10": 0.38, "RPBE": 0.39, "rev-vdW-DF2": 0.3, "HSE06": 0.4}], "agreement": {"margin": 0.03, "all methods": {"on_each_member's_sign": {"agree": 6, "disagree": 0}, "on_each_pair's_order": {"agree": 12, "disagree": 0, "too_close_to_tell": 3}}, "RPBE against r²SCAN+rVV10": {"on_each_member's_sign": {"agree": 6, "disagree": 0}, "on_each_pair's_order": {"agree": 14, "disagree": 0, "too_close_to_tell": 1}, "mean_difference": 0.0217, "mean_absolute_difference_as_percent_of_the_mean_size": 7.7, "mean_absolute_difference_in_changes_between_members_as_percent_of_their_mean_size": 3.4}, "rev-vdW-DF2 against r²SCAN+rVV10": {"on_each_member's_sign": {"agree": 6, "disagree": 0}, "on_each_pair's_order": {"agree": 13, "disagree": 0, "too_close_to_tell": 2}, "mean_difference": -0.0317, "mean_absolute_difference_as_percent_of_the_mean_size": 11.3, "mean_absolute_difference_in_changes_between_members_as_percent_of_their_mean_size": 12.1}, "HSE06 against r²SCAN+rVV10": {"on_each_member's_sign": {"agree": 6, "disagree": 0}, "on_each_pair's_order": {"agree": 14, "disagree": 0, "too_close_to_tell": 1}, "mean_difference": 0.0133, "mean_absolute_difference_as_percent_of_the_mean_size": 4.8, "mean_absolute_difference_in_changes_between_members_as_percent_of_their_mean_size": 2.8}}}, {"quantity": "the energy to take off NH₃(g), in eV", "methods_and_checks": ["r²SCAN+rVV10. Each value is one local removal from the lowest structure that a search found, with ligands from within 5 Å. What stays behind was only relaxed, so a value is an upper bound, and can jump by several eV between members with the atom that was within reach and how well its hole heals. All the methods share those structures, so their agreement doesn't make such a jump a trend in etching. None has been checked against a measurement. RPBE, rev-vdW-DF2 and HSE06 are single points on the r²SCAN+rVV10 structures and lattice, and of those only rev-vdW-DF2 has dispersion. The cell keeps the untreated lattice, so a modified layer can be strained. Energies have no zero-point, thermal or spin–orbit terms, and none is a barrier."], "members": [{"member": "2.7 per nm², or 4/3 for each (1×1) cell of the unreconstructed face", "note": "Bonds cut: 3 Si–N and 3 N–H. It had none of its 3 ligands, and took 3 from other atoms.", "r²SCAN+rVV10": 10.06, "RPBE": 8.78, "rev-vdW-DF2": 9.27, "HSE06": 10.01}, {"member": "4.7 per nm², or 7/3 for each (1×1) cell of the unreconstructed face", "note": "Bonds cut: 2 Si–N and 2 N–H. It had 1 of its 3 ligands, and took 2 from other atoms.", "r²SCAN+rVV10": 7.12, "RPBE": 5.72, "rev-vdW-DF2": 6.66, "HSE06": 7.06}, {"member": "6.0 per nm², or 3 for each (1×1) cell of the unreconstructed face", "note": "Bonds cut: 3 N–H and 3 Si–N. It had none of its 3 ligands, and took 3 from other atoms.", "r²SCAN+rVV10": 5.41, "RPBE": 3.73, "rev-vdW-DF2": 4.66, "HSE06": 5.11}, {"member": "9.3 per nm², or 14/3 for each (1×1) cell of the unreconstructed face", "note": "Bonds cut: 3 N–H and 3 Si–N. It had none of its 3 ligands, and took 3 from other atoms. With the rest in its lowest known form it would be 3.75 eV in r²SCAN+rVV10.", "r²SCAN+rVV10": 5.43, "RPBE": 3.77, "rev-vdW-DF2": 4.69, "HSE06": 5.13}], "agreement": {"margin": 0.03, "all methods": {"on_each_member's_sign": {"agree": 4, "disagree": 0}, "on_each_pair's_order": {"agree": 5, "disagree": 0, "too_close_to_tell": 1}}, "RPBE against r²SCAN+rVV10": {"on_each_member's_sign": {"agree": 4, "disagree": 0}, "on_each_pair's_order": {"agree": 5, "disagree": 0, "too_close_to_tell": 1}, "mean_difference": -1.51, "mean_absolute_difference_as_percent_of_the_mean_size": 21.5, "mean_absolute_difference_in_changes_between_members_as_percent_of_their_mean_size": 9.3}, "rev-vdW-DF2 against r²SCAN+rVV10": {"on_each_member's_sign": {"agree": 4, "disagree": 0}, "on_each_pair's_order": {"agree": 5, "disagree": 0, "too_close_to_tell": 1}, "mean_difference": -0.685, "mean_absolute_difference_as_percent_of_the_mean_size": 9.8, "mean_absolute_difference_in_changes_between_members_as_percent_of_their_mean_size": 6.4}, "HSE06 against r²SCAN+rVV10": {"on_each_member's_sign": {"agree": 4, "disagree": 0}, "on_each_pair's_order": {"agree": 5, "disagree": 0, "too_close_to_tell": 1}, "mean_difference": -0.178, "mean_absolute_difference_as_percent_of_the_mean_size": 2.5, "mean_absolute_difference_in_changes_between_members_as_percent_of_their_mean_size": 6.3}}}, {"quantity": "the energy to take off SiCl₄(g), in eV"}]}